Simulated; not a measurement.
{"material": "amorphous Si₅₆Zr₂₃Sr₁₆Mg₅ oxynitride with 54% N", "nominal_atomic_percent": {"Mg": 2.08, "N": 31.59, "O": 26.91, "Si": 23.24, "Sr": 6.64, "Zr": 9.55}, "how_its_cells_were_made": "The learned potential PET-MAD-S 1.6 cooled 6 melts of about 101 atoms (starting temperature 3900 to 4300 K) at 85 to 95 K/ps, with its pressure corrected to DFT's, to 45% of their starting temperature, and then to 300 K in a few ps. VASP, in r²SCAN+rVV10 without spin, then relaxed each glass's atoms and volume at 0 K. Springs kept the hot anions from pairing. So fast a quench leaves more disorder than a real glass has, and the composition may really crystallise or unmix.", "cells": 6, "density": {"method": "The volume that VASP's r²SCAN+rVV10 gave after the learned potential's quench.", "known_error": "It was 4% from the measured density (root mean square) in 45 oxide glasses and dense films.", "g_per_cm3": 3.82}, "thermal_conductivity": {"method": "Calculated by the harmonic theory of Allen and Feldman, in r²SCAN+rVV10 without spin, by our plane-wave PAW DFT code. That relaxed each cell's atoms again at its volume, to 0.003 eV/Å, and found its force constants by perturbation theory, at 500 eV and Γ. They were interpolated to 4×4×4 wavevectors, with the long-ranged forces of the Born charges. A mode's diffusivity sums its couplings to the others by the heat flux, and we gave that sum's delta function a Gaussian's standard deviation of 1.4 meV, which is four spacings of the lower half of the modes. The modes have Bose–Einstein statistics, and the structure is frozen at every temperature. Anharmonicity, the long free paths of sound waves, any electrons' heat and a film's interfaces are left out.", "known_error": "It usually reads low, and it failed its check on films. For about 55 bulk oxide glasses at room temperature, it gave a median 0.8 of the measured value, and 0.65 to 1.1 for eight in ten. About a quarter of those were measured as diffusivities, which we multiplied by our own heat capacities. For 19 oxide and nitride films the median was 0.8 too, but that range was 0.5 to 1.6, and it predicted the changes between one laboratory's films no better than assuming none. In–Zn and In–Ga–Zn oxides read 0.45 to 0.75, and no oxide of Hf or Zr could be checked. Other temperatures are nearly unchecked, and the cold values can be much lower still, as Si₃N₄'s was at 100 K.", "numerical_tests": "In tests on three to fourteen oxide cells each, other k-points, a higher cutoff or HSE06 moved the value at 300 K by under 2%. Twice the atoms moved Al₂O₃'s by 2%, and SiO₂'s by −1 ± 8%. VASP's force constants, with our own sum, agreed within 3% in two cells.", "cautions": ["Some of these results are doubtful; see the notes after them."], "at_300_k_w_per_m_k": 0.798, "its_standard_error_over_the_cells": 0.02, "by_cell_at_300_k_w_per_m_k": {"1": 0.768, "2": 0.864, "3": 0.729, "4": 0.842, "5": 0.78, "6": 0.802}, "thermal_diffusivity_at_300_k_mm2_per_s": 0.388, "by_temperature_w_per_m_k": {"100 K": 0.382, "150 K": 0.538, "200 K": 0.651, "250 K": 0.735, "300 K": 0.798, "400 K": 0.882, "500 K": 0.934, "600 K": 0.966}, "notes_on_the_results": {"cautions": ["In cell 1, some interpolated modes away from Γ are imaginary, and are left out."]}}, "minimum_thermal_conductivity": {"method": "Cahill and Pohl's formula, for comparison, with the speeds of sound from Voigt's averages of VASP's r²SCAN+rVV10 elastic constants. For those a learned potential proposed how the ions follow a strain.", "known_error": "For about 75 oxides and nitrides, the value at 300 K was a median 1.0 times the measured one, and 0.7 to 1.6 for eight in ten. Such cells' Young's moduli average about a fifth under the measured ones, so the speeds are probably a tenth low.", "longitudinal_and_transverse_speeds_km_per_s": [6.43, 3.51], "at_300_k_w_per_m_k": 1.1, "at_high_temperature_w_per_m_k": 1.3}, "thermodynamics": {"method": "Our harmonic sums over the same r²SCAN+rVV10 modes of our DFT code, at constant volume.", "known_error": "They weren't checked against measurements. They leave out anharmonicity, expansion, the glass transition and the configurational entropy.", "heat_capacity_j_per_g_k": {"100 K": 0.197, "150 K": 0.307, "200 K": 0.4, "250 K": 0.476, "300 K": 0.537, "400 K": 0.626, "500 K": 0.682, "600 K": 0.718}, "vibrational_entropy_at_300_k_j_per_k_and_mole_of_atoms": 15.7, "zero_point_energy_mev_per_atom": 89.8}, "vibrations": {"method": "Our sums over the same harmonic r²SCAN+rVV10 modes and Allen–Feldman diffusivities of our DFT code, with the cells pooled. A participation ratio is 1 where all atoms share a mode's energy equally.", "known_error": "They weren't checked against measurements. In four cells of various glasses, VASP's wavenumbers agreed within about 5 cm⁻¹ (root mean square). So small a cell describes the lowest band poorly, and overstates a localised mode's participation ratio.", "columns": ["per cent of the modes", "their mean diffusivity in mm²/s", "per cent of the conductivity at 300 K", "their mean participation ratio at Γ", "per cent of the infrared intensity at Γ, by the Born charges of every cell"], "by_wavenumber_per_cm": {"0 to 100": [6.2, 0.683, 16.5, 0.14, 0.7], "100 to 200": [14.2, 0.504, 27.0, 0.29, 3.2], "200 to 300": [13.8, 0.417, 20.3, 0.41, 4.6], "300 to 400": [12.5, 0.348, 13.7, 0.42, 6.2], "400 to 500": [11.6, 0.297, 9.4, 0.39, 9.7], "500 to 600": [9.3, 0.257, 5.5, 0.33, 11.4], "600 to 700": [6.4, 0.193, 2.3, 0.23, 9.0], "700 to 800": [6.8, 0.188, 1.9, 0.21, 13.2], "800 to 900": [6.6, 0.193, 1.5, 0.18, 16.6], "900 to 1000": [6.5, 0.207, 1.2, 0.15, 15.1], "1000 to 1100": [4.6, 0.215, 0.7, 0.11, 7.1], "1100 to 1200": [1.5, 0.097, 0.1, 0.04, 2.8], "1200 to 1300": [0.1, 0.023, 0.0, 0.02, 0.3]}}, "dielectric_response": {"method": "Perturbation theory in r²SCAN+rVV10 by our DFT code, on a shifted 2×2×2 mesh, with the ions' part from the harmonic modes at Γ. One soft mode can dominate that part in a cell, so these are medians over every cell.", "known_error": "These weren't themselves checked against measurements. In 356 oxide cells both constants were a median 2% above those of a method in VASP, whose static constant erred by about 25% against measured oxides. That one was 1.6 to 1.8 times too high for five of nine films with much La or Zr, and only 0.4 to 0.6 of the four highest measured constants, those of Nb₂O₅, SrTa₂O₆, LaLuO₃ and a bismuth borate.", "electronic_dielectric_constant": 4.03, "static_dielectric_constant": 12.7, "mean_born_charges_e": {"Mg": 2.03, "N": -2.56, "O": -2.16, "Si": 3.21, "Sr": 2.58, "Zr": 4.44}}, "run_times": ["r²SCAN+rVV10 relaxation, perturbation theory with a field and Allen–Feldman sums in our DFT code, 6 runs (101 to 102 atoms): 463 to 511 s each on 16 vCPUs (AMD EPYC, Intel Xeon)."]}